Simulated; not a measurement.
{"formula": "ThPt2Si2", "space_group": "P4/nmm", "property": "band gap", "method": {"name": "HSE06, without phonons or spin–orbit coupling", "program": "dft", "known_error": "In our tests HSE06 closed several narrow gaps, of up to 0.3 eV, and an optical one of 0.75 eV. A zero can also be false where the real crystal has a lower symmetry."}, "structure": {"origin_choice": 2, "cell": {"a": 4.277, "c": 9.801}, "sites": [["Th", "2c", 0.25, 0.25, 0.2499], ["Pt", "2a", 0.75, 0.25, 0], ["Pt", "2c", 0.25, 0.25, 0.6189], ["Si", "2b", 0.75, 0.25, 0.5], ["Si", "2c", 0.25, 0.25, 0.8684]], "relaxed_in": "r²SCAN", "starting_structure": "a calculated one from the Materials Project"}, "values": {"band_gap_eV": 0.0, "band_gap_with_spin_orbit_eV": null}, "ground_state": {"method": "r²SCAN", "program": "dft", "energy_above_hull_meV_per_atom": 0, "band_gap_eV": 0.0, "band_gap_with_spin_orbit_eV": 0.0, "magnetic_order": "none"}, "notes_on_the_results": {"notes": ["HSE06 with spin–orbit coupling wasn't run, since so plain a metal would have no gap with it either."]}, "run_times": {"this_property": ["HSE06 single point with band energies (10 atoms, 147 k-points, bands at 7 k-points): 2.5 min on 16 vCPUs (AMD EPYC)."]}}